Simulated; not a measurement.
{"formula": "Ag2As2O7", "space_group": "C2/m", "property": "orbital make-up of the electronic states", "method": {"name": "r²SCAN, with Löwdin's projections of the states", "program": "our DFT code", "known_error": "In our tests on 61 crystals, our DFT code and VASP agreed within 0.05 eV on a centre and 1 point on a share nine times in ten, but another choice of orbitals often changes a share by 10 to 60% of itself, and typically moves a centre by 0.1 eV, or by 0.3 for an early metal's d and 0.7 for a metal's p."}, "notes": ["Our DFT code projects the states on free atoms' orbitals, made orthogonal by Löwdin's method, and our own script averages over energy, so counts and shares are approximate.", "A shell's centre is the mean energy of the middle 80% of its filled states, over all its element's atoms, and its marks are the means around their 10% and 90% points. Its count includes its share of the bonds, so a formally empty shell has one too.", "What a shell has below the lowest energy that is counted, as in the 2s bands of N, O and F, is left out, so its count can be short.", "Energies are from the valence-band top, and states are counted down to −12 eV, or −17 for As 4s. A shell may have gaps between its marks, so its centre is a mean and needn't be a level. Weight in a distant band can pull a mark far out, and the centre too.", "The shares of the highest filled and the lowest empty state are means over any states that are degenerate with them. Those within 0.3 eV can differ, since a flatter band nearby can outweigh that state.", "The rest of the states lies in shells that aren't named, such as most elements' outer s, or in no orbital, as between the atoms. Most metals' empty p shells aren't projected on, so their neighbours' counts and shares take in part of that weight.", "The remaining notes are on the crystal's structure and ground state.", "r²SCAN can choose the wrong magnetic order, or give one to a crystal that really has none."], "caution": "The crystal's structure or ground state is in some doubt; see the notes after the results.", "structure": {"cell": {"a": 7.48, "b": 8.988, "c": 4.812, "beta": 108.02}, "sites": [["Ag", "4g", 0, 0.3059, 0], ["As", "4i", 0.2061, 0, 0.4104], ["O", "2c", 0, 0, 0.5], ["O", "4i", 0.3799, 0, 0.7362], ["O", "8j", 0.2149, 0.1553, 0.2252]], "relaxed_in": "r²SCAN", "starting_structure": "a calculated one from the Alexandria database"}, "values": {"filled_shells": {"Ag 4d": {"electrons_per_atom": 9.4, "centre_eV": -2.65, "lower_mark_eV": -5.0, "upper_mark_eV": -0.9}, "As 4s": {"electrons_per_atom": 0.5, "centre_eV": -9.43, "lower_mark_eV": -11.0, "upper_mark_eV": -5.0}, "As 4p": {"electrons_per_atom": 1.2, "centre_eV": -5.5, "lower_mark_eV": -8.4, "upper_mark_eV": -2.3}, "O 2p": {"electrons_per_atom": 5.0, "centre_eV": -3.29, "lower_mark_eV": -6.9, "upper_mark_eV": -1.0}}, "shares_within_0.3_eV_of_the_valence_band_top_percent": {"O 2p": 56, "Ag 4d": 39, "As 4p": 1, "the rest": 4}, "shares_within_0.3_eV_of_the_conduction_band_bottom_percent": {"Ag 4d": 49, "O 2p": 45, "As 4p": 2, "the rest": 4}, "shares_of_the_highest_filled_state_percent": {"O 2p": 58, "Ag 4d": 38, "As 4p": 1, "the rest": 3}, "shares_of_the_lowest_empty_state_percent": {"Ag 4d": 50, "O 2p": 42, "As 4p": 3, "As 4s": 1, "the rest": 5}}, "ground_state": {"method": "r²SCAN", "program": "our DFT code", "energy_above_hull_meV_per_atom": 51, "magnetic_order": "antiferromagnetic"}, "notes_on_the_results": {"notes": ["The remaining notes are on the crystal's structure and ground state.", "Without a U, the gap in r²SCAN of a compound with moments on an open d shell can be several times too narrow."]}, "run_times": {"this_property": ["Our DFT code, r²SCAN single point with density of states (22 atoms, 112 k-points, 672-point k-mesh for the density of states, spin-polarised): 65 s on 16 vCPUs (AMD EPYC)."]}}